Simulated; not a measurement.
{"formula": "YbVO4", "space_group": "I4_1/amd", "property": "relaxed structure and ground state", "method": {"name": "PBE+D3", "program": "dft", "in_general": "The crystal is relaxed with density functional theory in a plane-wave PAW code, using PBE+D3, with spin. That is PBE, a GGA functional, with the D3(BJ) correction for dispersion forces. DFT starts from a learned potential's guess (PET-MAD or PET-OMat) where that lies near the starting structure, and from the starting structure too where the guess goes far. A few collinear magnetic orders are tried wherever a moment survives, and the relaxation keeps the starting symmetry unless such an order lowers it. All this is at 0 K, for perfectly ordered crystals, without zero-point energy, spin–orbit coupling or a Hubbard U.", "caveats": ["The ground state's runs didn't search the filling of the open d or f shell, so a state of lower energy, perhaps with a gap, may have been missed."]}, "notes": ["Yb's 4f electrons are in the valence. Functionals often place such levels poorly, and we haven't tested PBE+D3 on them."], "caution": "Some of these results are doubtful; see the notes after them.", "structure": {"origin_choice": 2, "cell": {"a": 7.083, "c": 6.257}, "sites": [["Yb", "4a", 0, 0.75, 0.125], ["V", "4b", 0, 0.25, 0.375], ["O", "16h", 0, 0.0631, 0.201]], "relaxed_in": "PBE+D3", "starting_structure": "a calculated one from the Materials Project", "before_relaxation": {"space_group": "I4_1/amd", "origin_choice": 2, "cell": {"a": 7.285, "c": 6.414}, "sites": [["Yb", "4a", 0, 0.75, 0.125], ["V", "4b", 0, 0.25, 0.375], ["O", "16h", 0, 0.0632, 0.2066]]}}, "values": {"volume_Å3_per_atom": 13.08, "density_g_per_cm3": 6.1, "formation_energy_eV_per_atom": -2.742, "band_gap_eV": 0.0, "magnetic_order": "ferromagnetic", "net_spin_moment_μB_per_formula_unit": 1.0, "largest_atomic_spin_moment_μB": 0.84}, "notes_on_the_results": {"notes": ["Relaxed YbVO₄: space group I4_1/amd, 12 atoms in the primitive cell, 13.08 Å³ per atom, 6.10 g/cm³", "Neighbours: Yb has 8 O (4 at 2.27 and 4 at 2.43 Å) [distorted YbO₈ triangular dodecahedron]. V has 4 O at 1.71 Å [VO₄ tetrahedron, angles 101 to 114°]. O has 1 V at 1.71 Å and 2 Yb at 2.27 and 2.43 Å. The shortest Yb–V distance is 3.13 Å, Yb–Yb 3.87 Å and V–V 3.87 Å.", "Formation energy: −2.742 eV per atom, from fcc Yb (space group Fm-3m), bcc V (space group Im-3m) and O₂ molecules.", "Magnetism: ferromagnetic, with a net moment of 1.00 μB per formula unit (μ₀M = 0.149 T). The moments within atomic spheres, whose radii are about 0.4 of each atom's shortest bond and so grow with it, are Yb 0.84, O 0.04 μB.", "This is the lowest state found from 21 collinear starts. On one structure close to the final one, rougher runs with fewer k-points give the states these energies in meV per Yb, by the share of Yb–Yb pairs that are opposed: parallel, 0; none at 3.85 Å and all at 3.89 Å, +6.6; none at 3.85 Å and half at 3.89 Å, +7.4; half at 3.85 Å and none at 3.89 Å, +12.0; all at 3.85 Å and all at 3.89 Å, +16.4. With each relaxed and with the full k-points, the best other state lies 6.4 meV per Yb higher. The list leaves out further states, from +18.3 up.", "The starting symmetry leaves electrons in a partly filled degenerate level, so strains that split it were tried too, and led to this state.", "Spin–orbit coupling, which is left out here, splits an f shell's levels by itself, so the real crystal may have no such gain and no such distortion.", "That distortion shifts atoms by up to 0.02 Å, which is averaged out in the structure above. Before that averaging, Yb has 8 O (4 at 2.27, 2 at 2.42 and 2 at 2.45 Å).", "Band gap (PBE+D3): none, so it is a metal. The density of states at the Fermi level, averaged over about 0.1 eV, is 1.88 per eV per atom. Its spin polarisation is 100%, in favour of the minority spin. It is a half-metal: the majority spin has a gap of 3.02 eV, with the Fermi level 0.37 eV above the gap's lower edge."]}, "run_times": {"this_calculation": ["PBE+D3 single point, 23 runs: from 2 s (12 atoms, 5×5×5 k-mesh, light settings) to 4.7 min (24 atoms, 54 k-points, spin-polarised, light settings) on 4 vCPUs, summing to 22 min.", "PBE+D3 single point, 8 runs (spin-polarised): from 9 s (24 atoms, 64 k-points, light settings) to 3.3 min (48 atoms, 144 k-points) on 16 vCPUs (AMD EPYC), summing to 6.5 min.", "PBE+D3 relaxation, 5 runs (spin-polarised): from 37 s (12 atoms, 576 k-points, 2 steps) to 7.7 min (48 atoms, 64 k-points, 6 steps) on 16 vCPUs, summing to 12 min.", "PBE+D3 relaxation (48 atoms, 144 k-points, spin-polarised, 6 steps): 72 min on 32 vCPUs (AMD EPYC).", "PBE+D3 relaxation, with its SCF unconverged (48 atoms, 144 k-points, spin-polarised): 7.2 min on 16 vCPUs (AMD EPYC).", "PBE+D3 single point with band energies, 2 runs (12 atoms, 576 k-points, spin-polarised): 39 s (bands at 11 k-points) and 53 s (bands at 244 k-points) on 16 vCPUs (AMD EPYC).", "s-dftd3, D3 dispersion energies at several volumes (12 atoms): 1 s on 4 vCPUs (AMD EPYC).", "Together these used 47 vCPU-hours."]}}